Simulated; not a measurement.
{"formula": "MgFe4(PO4)4", "space_group": "P-1", "property": "altermagnetism and spin splitting", "method": {"name": "r²SCAN+U (U = 2.5 eV on Fe)", "program": "dft", "known_error": "Its classing of a given order agreed with a second analysis for all 137 antiferromagnets in our tests, so it is as sure as the calculated order and structure."}, "notes": ["These values belong to the calculated collinear order, which may well not be the real one, and another order would have others.", "The remaining notes are on the crystal's structure and ground state.", "In our tests on oxides, the gap in r²SCAN with a U missed measured ones by 0.5 eV on average, and was about as often too wide as too narrow.", "r²SCAN+U can choose the wrong magnetic order, or give one to a crystal that really has none."], "structure": {"cell": {"a": 5.126, "b": 8.257, "c": 8.671, "alpha": 85.71, "beta": 89.14, "gamma": 77.56}, "sites": [["Mg", "1a", 0, 0, 0], ["Fe", "2i", 0.1239, 0.635, 0.0632], ["Fe", "2i", 0.4448, 0.808, 0.5237], ["P", "2i", 0.1113, 0.1974, 0.6409], ["P", "2i", 0.4046, 0.2396, 0.1197], ["O", "2i", 0.0401, 0.172, 0.8116], ["O", "2i", 0.1409, 0.7447, 0.4564], ["O", "2i", 0.2563, 0.1022, 0.117], ["O", "2i", 0.2408, 0.3996, 0.0265], ["O", "2i", 0.2978, 0.3192, 0.6151], ["O", "2i", 0.2865, 0.0373, 0.5773], ["O", "2i", 0.315, 0.7991, 0.9541], ["O", "2i", 0.4336, 0.2933, 0.2844]], "relaxed_in": "r²SCAN+U (U = 2.5 eV on Fe)", "starting_structure": "a calculated one from the Alexandria database"}, "values": {"is_altermagnet": false, "largest_spin_moment_within_a_sphere_μB": 3.85}, "ground_state": {"method": "r²SCAN+U", "program": "dft", "energy_above_hull_meV_per_atom": 86, "magnetic_order": "antiferromagnetic"}, "notes_on_the_results": {"notes": ["In the calculated order, spins are opposed in all of the Fe1–Fe1 pairs at 3.07 Å and in all of the Fe2–Fe2 pairs at 3.33 Å. An element's sites are numbered as they come in the structure. The real crystal's pattern can be another.", "It isn't an altermagnet, since an inversion takes one spin's atoms to the other's, which makes the two spins' bands the same at every k-point. None of the orders that were searched is one."]}}